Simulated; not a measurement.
{"series": "Reductive elimination of H–OSiMe3 from MH2(OSiMe3), in the gas", "what_changes": "the central atom, M", "about": "These values are gathered from the members' own records, and the series may have further members that aren't given here. A pair of members is compared in the methods that have both. The methods disagree on it if two put it in opposite orders, each by more than any stated margin, and it's otherwise too close to tell if one is within that margin. Signs are counted likewise. A percentage is null where the mean size is within the margin. Agreement between methods doesn't show that they're right.", "quantities": [{"quantity": "the reaction's enthalpy at 298 K, in kJ/mol", "methods_and_checks": ["Single points, in Gaussian bases, on PBE0-D3(BJ) structures, with shared vibrational and spin–orbit terms. CCSD(T) is in a triple-zeta basis, with MP2's correction to quadruple zeta. A member may never have been made. The check that follows covers only the members that are marked as within it. On 16 measured enthalpies of reductive elimination (of H2, CH4, SiH4 or a halogen, mostly from groups 13 and 14), ωB97M-V is off by a mean of 11 kJ/mol (3.7%), and passes the marks that were set beforehand."], "members": [{"member": "BH2(OSiMe3)", "note": "The DFT code warned of BH in r²SCAN-D4 (unstable start), so that method's value is less sure.", "ωB97M-V": 492.4, "PBE0-D3(BJ)": 509.6, "r²SCAN-D4": 512.8, "ωB97M(2)": 496.6, "CCSD(T)": 473.6}, {"member": "AlH2(OSiMe3)", "ωB97M-V": 269.8, "PBE0-D3(BJ)": 271.7, "r²SCAN-D4": 295.8, "ωB97M(2)": 272.0, "CCSD(T)": 274.3}, {"member": "GaH2(OSiMe3)", "ωB97M-V": 134.2, "PBE0-D3(BJ)": 139.5, "r²SCAN-D4": 157.6, "ωB97M(2)": 145.2, "CCSD(T)": 138.4}, {"member": "InH2(OSiMe3)", "ωB97M-V": 60.1, "PBE0-D3(BJ)": 54.6, "r²SCAN-D4": 69.3, "ωB97M(2)": 60.9, "CCSD(T)": 50.0}, {"member": "PH2(OSiMe3)", "ωB97M-V": 226.4, "PBE0-D3(BJ)": 212.3, "r²SCAN-D4": 208.0, "ωB97M(2)": 219.0, "CCSD(T)": 209.2}, {"member": "AsH2(OSiMe3)", "ωB97M-V": 131.3, "PBE0-D3(BJ)": 132.7, "r²SCAN-D4": 132.5, "ωB97M(2)": 139.2, "CCSD(T)": 128.1}, {"member": "SbH2(OSiMe3)", "ωB97M-V": 101.8, "PBE0-D3(BJ)": 100.9, "r²SCAN-D4": 100.9, "ωB97M(2)": 107.6, "CCSD(T)": 99.8}, {"member": "BiH2(OSiMe3)", "note": "BiH has a degenerate ground state, whose spin–orbit lowering (about 30 kJ/mol to first order) is treated only roughly, and may be missed in part or wholly. Every method shares that error.", "ωB97M-V": 7.9, "PBE0-D3(BJ)": 9.8, "r²SCAN-D4": 10.2, "ωB97M(2)": 12.9, "CCSD(T)": 8.8}], "agreement": {"margin": 4.0, "all methods": {"on_each_member's_sign": {"agree": 8, "disagree": 0}, "on_each_pair's_order": {"agree": 27, "disagree": 0, "too_close_to_tell": 1}}, "PBE0-D3(BJ) against ωB97M-V": {"on_each_member's_sign": {"agree": 8, "disagree": 0}, "on_each_pair's_order": {"agree": 27, "disagree": 0, "too_close_to_tell": 1}, "mean_difference": 0.9, "mean_absolute_difference_as_percent_of_the_mean_size": 3.4, "mean_absolute_difference_in_changes_between_members_as_percent_of_their_mean_size": 5.9}, "r²SCAN-D4 against ωB97M-V": {"on_each_member's_sign": {"agree": 8, "disagree": 0}, "on_each_pair's_order": {"agree": 27, "disagree": 0, "too_close_to_tell": 1}, "mean_difference": 7.9, "mean_absolute_difference_as_percent_of_the_mean_size": 7.1, "mean_absolute_difference_in_changes_between_members_as_percent_of_their_mean_size": 10.3}, "ωB97M(2) against ωB97M-V": {"on_each_member's_sign": {"agree": 8, "disagree": 0}, "on_each_pair's_order": {"agree": 27, "disagree": 0, "too_close_to_tell": 1}, "mean_difference": 3.69, "mean_absolute_difference_as_percent_of_the_mean_size": 3.1, "mean_absolute_difference_in_changes_between_members_as_percent_of_their_mean_size": 3.7}, "CCSD(T) against ωB97M-V": {"on_each_member's_sign": {"agree": 8, "disagree": 0}, "on_each_pair's_order": {"agree": 27, "disagree": 0, "too_close_to_tell": 1}, "mean_difference": -5.21, "mean_absolute_difference_as_percent_of_the_mean_size": 4.3, "mean_absolute_difference_in_changes_between_members_as_percent_of_their_mean_size": 6.3}}}, {"quantity": "the saddle point's enthalpy over the separate reactants at 298 K, in kJ/mol", "methods_and_checks": ["Single points, in Gaussian bases, on PBE0-D3(BJ) structures, with shared vibrational and spin–orbit terms. CCSD(T) is in a triple-zeta basis, with MP2's correction to quadruple zeta. A member may never have been made. The check that follows covers only the members that are marked as within it. A check on 9 measured activation energies (of β-hydride elimination from alkyls of B, Al and Ga, and of the decay of SiH4, Si2H6 and GeH4) missed its marks, as only 5 gave a saddle in PBE0. With ωB97M-V added for such saddles, 9 of the same cases give one, and ωB97M-V is off by a mean of 10 kJ/mol (6.3%), and most on Si2H6, whose saddle lies under its products. Its changes between like molecules are 83% off, and too few are clear for a verdict."], "members": [{"member": "BH2(OSiMe3)", "note": "In enthalpy the saddle lies below the separate products, so parting those takes more than this barrier. The DFT code warned of BH in r²SCAN-D4 (unstable start), so that method's value is less sure.", "ωB97M-V": 452.5, "PBE0-D3(BJ)": 451.4, "r²SCAN-D4": 452.1, "ωB97M(2)": 461.3, "CCSD(T)": 454.7}, {"member": "AlH2(OSiMe3)", "ωB97M-V": 310.8, "PBE0-D3(BJ)": 295.2, "r²SCAN-D4": 296.4, "ωB97M(2)": 315.0, "CCSD(T)": 312.9}, {"member": "GaH2(OSiMe3)", "ωB97M-V": 238.9, "PBE0-D3(BJ)": 227.1, "r²SCAN-D4": 221.8, "ωB97M(2)": 243.3, "CCSD(T)": 238.8}, {"member": "InH2(OSiMe3)", "ωB97M-V": 192.4, "PBE0-D3(BJ)": 175.2, "r²SCAN-D4": 167.6, "ωB97M(2)": 190.1, "CCSD(T)": 182.8}, {"member": "PH2(OSiMe3)", "note": "The saddle is a singlet, and leads to products of that spin or to their complex. Reaching the triplet product needs a change of spin, and a saddle in that spin may lie lower.", "ωB97M-V": 270.3, "PBE0-D3(BJ)": 264.0, "r²SCAN-D4": 259.7, "ωB97M(2)": 271.4, "CCSD(T)": 271.2}, {"member": "AsH2(OSiMe3)", "note": "The saddle is a singlet, and leads to products of that spin or to their complex. Reaching the triplet product needs a change of spin, and a saddle in that spin may lie lower.", "ωB97M-V": 215.6, "PBE0-D3(BJ)": 209.7, "r²SCAN-D4": 205.4, "ωB97M(2)": 216.8, "CCSD(T)": 213.7}, {"member": "SbH2(OSiMe3)", "note": "The saddle is a singlet, and leads to products of that spin or to their complex. Reaching the triplet product needs a change of spin, and a saddle in that spin may lie lower.", "ωB97M-V": 205.5, "PBE0-D3(BJ)": 196.1, "r²SCAN-D4": 191.9, "ωB97M(2)": 203.9, "CCSD(T)": 200.4}, {"member": "BiH2(OSiMe3)", "note": "The saddle is a singlet, and leads to products of that spin or to their complex. Reaching the triplet product needs a change of spin, and a saddle in that spin may lie lower. BiH has a degenerate ground state, whose spin–orbit lowering (about 30 kJ/mol to first order) is treated only roughly, and may be missed in part or wholly. Every method shares that error.", "ωB97M-V": 159.7, "PBE0-D3(BJ)": 151.4, "r²SCAN-D4": 148.2, "ωB97M(2)": 157.0, "CCSD(T)": 154.2}], "agreement": {"margin": 4.0, "all methods": {"on_each_member's_sign": {"agree": 8, "disagree": 0}, "on_each_pair's_order": {"agree": 28, "disagree": 0}}, "PBE0-D3(BJ) against ωB97M-V": {"on_each_member's_sign": {"agree": 8, "disagree": 0}, "on_each_pair's_order": {"agree": 28, "disagree": 0}, "mean_difference": -9.45, "mean_absolute_difference_as_percent_of_the_mean_size": 3.7, "mean_absolute_difference_in_changes_between_members_as_percent_of_their_mean_size": 6.3}, "r²SCAN-D4 against ωB97M-V": {"on_each_member's_sign": {"agree": 8, "disagree": 0}, "on_each_pair's_order": {"agree": 28, "disagree": 0}, "mean_difference": -12.8, "mean_absolute_difference_as_percent_of_the_mean_size": 5.0, "mean_absolute_difference_in_changes_between_members_as_percent_of_their_mean_size": 7.7}, "ωB97M(2) against ωB97M-V": {"on_each_member's_sign": {"agree": 8, "disagree": 0}, "on_each_pair's_order": {"agree": 28, "disagree": 0}, "mean_difference": 1.64, "mean_absolute_difference_as_percent_of_the_mean_size": 1.3, "mean_absolute_difference_in_changes_between_members_as_percent_of_their_mean_size": 4.6}, "CCSD(T) against ωB97M-V": {"on_each_member's_sign": {"agree": 8, "disagree": 0}, "on_each_pair's_order": {"agree": 28, "disagree": 0}, "mean_difference": -2.13, "mean_absolute_difference_as_percent_of_the_mean_size": 1.3, "mean_absolute_difference_in_changes_between_members_as_percent_of_their_mean_size": 4.9}}}]}